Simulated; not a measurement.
{"formula": "Y2O3", "space_group": "Ia-3", "property": "the band gap in LAK, TASK, mTASK or HLE17, semilocal stand-ins for a hybrid", "method": {"name": "a meta-GGA made for gaps, starting from the crystal as relaxed in r²SCAN", "program": "VASP 6.6.1", "settings": {"functional": "TASK"}, "run_in": "TASK", "in_general": "Each meta-GGA is self-consistent on the ground state's structure and magnetic order, without spin–orbit coupling. Against measured gaps, our mean signed errors for s–p semiconductors and for insulators over 4.5 eV were: TASK +0.1 and −0.5 eV, mTASK +0.4 and +0.5, LAK −0.2 and −2.4, HLE17 −0.3 and −1.7, and r²SCAN −0.6 and −2.5. All were low for oxides with empty d shells, and TASK averaged −0.7 in oxides and fluorides. VASP gives the levels, and our own scripts find the band edges. Any check in GPAW calls Libxc through a wrapper of our own for LAK and HLE17, and makes some of its PAW files afresh."}, "structure": {"cell": {"a": 10.61}, "sites": [["Y", "8a", 0, 0, 0], ["Y", "24d", 0.2825, 0, 0.25], ["O", "48e", 0.0983, 0.1408, 0.6299]], "relaxed_in": "r²SCAN", "starting_structure": "a measured one from the Crystallography Open Database"}, "values": {"band_gap_in_TASK_in_eV": 6.29, "excess_of_the_least_direct_gap_over_the_band_gap_in_TASK_in_eV": 0.04}, "notes_on_the_results": {"notes": ["Band gap in TASK, by VASP, on the structure that r²SCAN gave: 6.29 eV, indirect, from a point near k = (0.53, 0, 0) to Γ. The least direct gap is 6.32 eV, at Γ. Here k is in the reciprocal axes of the conventional cell.", "Band gap in r²SCAN itself, by our DFT code in the ground state: 4.67 eV, indirect, from a point near k = (0.53, 0, 0) to Γ."]}, "run_times": {"this_calculation": ["VASP, TASK ground state and band-edge search (40 atoms, 3×3×3 k-mesh): 31 min on 16 vCPUs (AMD EPYC)."]}}